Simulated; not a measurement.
{"formula": "ZnSe", "space_group": "F-43m", "property": "point defect", "of": {"defect": "Ti on Zn's site"}, "method": {"name": "DD-RSH-CAM supercell at one k-point, with the atoms relaxed from where r²SCAN left them after a search in PBEsol, and corrected for its size, with r²SCAN's changes of energy in a larger supercell of 128 atoms", "program": "Our DFT code for the hybrid's energies, with VASP 6.6.1 for the search and the defect's orbitals, our DFT code for the band gap and the permittivities, and pydefect 0.10.1 for the correction", "known_error": "Only four levels of V to Ni in semiconductors were checked, which were 0.5 eV from measured ones on average and up to 1.2; those tests had no larger supercell and no relaxation in the hybrid. This method failed a later check on 3d metals on a host atom's site, though it would have passed without the cases in Ge. It missed 4 of 13 measured levels, and we allowed at most a fifth. With each missed one put at a band edge, it was off by 27% of the gap on average, and a guess of mid-gap by 28%. That leaves out 32 more, which it hadn't settled or hadn't been run for. Of the 8 in hosts other than Ge it missed 1, and was off by 19%, against that guess's 23%. Those checks against measurement, and any on this hybrid's levels in the notes, took its energies from VASP, and weren't repeated with our DFT code's, which are used here."}, "notes": ["Where Ti has a partly filled d or f shell, its levels are less sure, since its starting structures and spins come from semilocal functionals, and a hybrid too can misplace such a shell.", "Each charge's spin was chosen at a k-point that splits degenerate levels, and in PBEsol unless another came close there, so a higher one may be the true one. Only the nearest neighbours are listed, so longer bonds may be left out.", "The remaining notes are on the crystal's structure and ground state.", "The gap in r²SCAN is typically 20 to 30% too narrow, by our tests."], "structure": {"cell": {"a": 5.666}, "sites": [["Zn", "4a", 0, 0, 0], ["Se", "4c", 0.25, 0.25, 0.25]], "relaxed_in": "r²SCAN", "starting_structure": "a measured one from the Crystallography Open Database"}, "values": {"host_band_gap_eV": 3.06, "stable_charges": [2, 1, 0], "transition_levels": [{"charges": "+2/+1", "above_valence_band_eV": 0.34, "below_conduction_band_eV": 2.72}, {"charges": "+1/0", "above_valence_band_eV": 1.61, "below_conduction_band_eV": 1.45}], "capture_of_a_carrier": {"charge_before": 0, "captures": "hole", "zero_phonon_line_eV": 1.61, "relaxation_energy_eV": 0.34, "mean_phonon_energy_meV": 26, "huang_rhys_factor": null, "classical_barrier_to_nonradiative_capture_eV": null, "emission_peak_if_radiative_eV": 1.27, "emission_width_at_300_K_eV": 0.32}}, "measured": ["Measured on ZnSe (F-43m): defect level above the valence band 1.75 eV (for Ti, donor (0/+), substitutional on cation site)."], "ground_state": {"method": "r²SCAN", "program": "our DFT code", "energy_above_hull_meV_per_atom": 0, "magnetic_order": "none"}, "notes_on_the_results": {"notes": ["Charges from +2 to −4 were calculated, in a supercell of 54 atoms whose images lie 12.0 Å apart. There, at one mean-value k-point, away from Γ, VASP relaxed 33 defect structures with PBEsol, and then, with r²SCAN, the best at each charge that the defect held. A relaxation stops, often at its first step in the second functional, once it is predicted to gain under 4 meV more in the first or 8 meV in the second, and that gain is counted. One that runs out of steps may have up to 50 meV left. The size correction (after Kumagai and Oba) uses a static permittivity of 9.5.", "VASP then relaxed the perfect cell and seven of the defect's structures in DD-RSH-CAM, on the same lattice. The perfect cell's atoms hardly moved. The valence-band top is the perfect cell's highest level, moved by r²SCAN's step from its k-point to the true top, and the gap of 3.1 eV is DD-RSH-CAM's by our DFT code. DD-RSH-CAM's share of exact exchange falls from 100% at short range to 16% at long range, which is the inverse of the crystal's electronic permittivity, and is half way between at 0.4 Å. Our DFT code then relaxed each of VASP's DD-RSH-CAM supercells further, with its own PAW files, starting from VASP's spins, and sought no other spin. The hybrid's structures, energies and forces, the potentials for its size corrections and the perfect cell's moves, gain and levels are all our DFT code's. VASP's runs give only the shapes and heights of the defect's orbitals, which decide whether a state counts, and the atoms' shares of the spin.", "With r²SCAN, VASP also relaxed the states that are stable or nearly so in a larger supercell, of 128 atoms whose images lie 16.0 Å apart, and corrected them likewise. That changed their energies by −0.01 eV at +2, +0.02 eV at +1 and 0.00 eV at 0. DD-RSH-CAM wasn't run in that cell, and its energies at those charges are given the same changes.", "As the Fermi level rises through the gap, the defect's charge goes from +2 to +1, then 0. (+2/+1) lies 0.34 eV above the valence-band top and 2.72 eV below the conduction-band bottom. (+1/0) lies 1.61 eV above the valence-band top and 1.45 eV below the conduction-band bottom. No negative state was found to be stable in the gap.", "Counting from the valence-band top, the study from r²SCAN's energies, in HSE06's gap of 2.4 eV, has (+2/+1) at 0.66 eV; (+1/0) at 1.47 eV. That puts (+2/+1) 1.76 eV and (+1/0) 0.95 eV below HSE06's conduction-band bottom.", "At a charge of +2, it has 4 Se at 2.39 Å, where Zn had 4 Se at 2.45 Å. At a charge of +1, with one unpaired electron and 93% of the atoms' spin on one Ti, it has 4 Se at 2.48 Å, where Zn had 4 Se at 2.45 Å. At a charge of 0, with two unpaired electrons and 94% of the atoms' spin on one Ti, it has 4 Se at 2.55 Å, where Zn had 4 Se at 2.45 Å.", "In DD-RSH-CAM some of the charge is in a band at a charge of −1 and −4, so those are left out.", "At a charge of 0 the defect can capture a hole from the valence-band top, which frees 1.61 eV. The atoms then move, and give 0.34 eV to phonons, so the emission peaks at 1.27 eV. Of that relaxation, 0.11 eV is the correction for the cell's size, mostly for the ions' polarisation beyond it. The motion and its forces are only those within the cell. By the forces that set off that motion, the phonons' mean energy is 26 meV. That makes the band 0.22 eV wide at half its height in the cold, and 0.32 eV at 300 K. The classical barrier to capture and the Huang–Rhys factor are too sensitive to the small forces that were left on the initial structure to be given. Any error in DD-RSH-CAM's gap passes into these energies. Stiff modes rule the phonons' mean energy, so a Huang–Rhys factor made from it would be a lower bound. This isn't the light of a transition within Ti's own d or f shells, which wasn't calculated. This hybrid's light wasn't checked against measurement.", "The functionals r²SCAN, HSE06 and DD-RSH-CAM agree that this defect can turn positive (a donor level), and that it is stable at a charge of +2, +1 and 0. A level counts here however deep it is, and needn't dope the crystal. Of the levels that can be compared, (+2/+1) differs most: r²SCAN, HSE06 and DD-RSH-CAM put it 27%, 15% and 11% of the way up their gaps, and differ by 16% of the gap. These results aren't independent: each hybrid starts from r²SCAN's structures and spins and tries no other charge, and r²SCAN takes HSE06's band edges."]}, "run_times": {"this_property": ["Our DFT code, r²SCAN DFPT permittivity and Born charges with their ground state (2 atoms, 7×7×7 k-mesh, 10×10×10 k-mesh for the density and further k-points of its own for the field's response): 10 s on 4 vCPUs (Intel Xeon).", "Our DFT code, RPA@r²SCAN dielectric matrix at one q-point with its ground state (2 atoms, 2×2×2 k-mesh, 408 empty bands, 150 eV screening cutoff): 2 s on 4 vCPUs (AMD EPYC).", "Our DFT code, DD-RSH-CAM single point (2 atoms, 6×6×6 k-mesh): 6 s on 16 vCPUs (AMD EPYC).", "Our DFT code, r²SCAN single point (2 atoms, 6×6×6 k-mesh): 4 s on 4 vCPUs (Intel Xeon).", "Our DFT code, HSE06 single point (2 atoms, 6×6×6 k-mesh): 4 s on 16 vCPUs (Intel Xeon).", "Our DFT code, r²SCAN single point with band energies (2 atoms, 7×7×7 k-mesh, bands at 4 k-points): 4 s on 4 vCPUs (Intel Xeon).", "Our DFT code, r²SCAN DFPT Γ-point phonons, permittivity and Born charges with their ground state (2 atoms, 7×7×7 k-mesh, 10×10×10 k-mesh for the density and further k-points of its own for the field's response): 21 s on 4 vCPUs (Intel Xeon).", "pydefect, finite-size charge corrections, 48 runs: 1 to 4 s each on 4 vCPUs, summing to 1.8 min.", "Our DFT code, DD-RSH-CAM single point of a supercell, 2 runs (54 atoms, 1 k-point): 2.5 min and 13 min (spin-polarised) on 4 vCPUs (Intel Xeon).", "Our DFT code, DD-RSH-CAM further relaxation of a supercell's atoms, 8 runs (54 atoms, 1 k-point): from 1.9 min (1 step) to 78 min (spin-polarised, 3 steps) on 4 vCPUs (Intel Xeon), summing to 4.1 h.", "Its runs, timed or not, include those on the perfect crystal, and the semilocal search for the defect's structures."]}}